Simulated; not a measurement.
{"formula": "PbAc2Br2", "space_group": "R-3m", "property": "refractive index and optical absorption", "method": {"name": "r²SCAN+rVV10 by independent particles, moved to HSE06's gap, without excitons, local fields, phonons or spin–orbit coupling", "program": "dft", "known_error": "In our tests on 54 crystals with direct gaps over 1.2 eV, it missed the refractive index measured below the gap by 3% on average, while Abbe numbers were about a quarter too high, and absorption near the edge was often only half the measured."}, "notes": ["Local fields would lower the index and the absorption most for light polarised perpendicular to its layers. In our tests on four layered semiconductors, that index less the one within the layers was 0.2 to 0.6 too high, so a large birefringence may be half the real one, and a small one many times too small or of the wrong sign. If p, d or f levels of Pb form a band edge, spin–orbit coupling mixes them, which can shrink the spread between polarisations.", "The onsets share the error of HSE06's gap. In our tests on ten halides of Tl or Pb, HSE06 without spin–orbit coupling missed the measured gap by 0.3 eV on average, either way.", "In our tests on five halides of Tl or Pb, HSE06's gap with the coupling was 0.4 to 1.0 eV narrower than the measured one.", "Coordinates of k are in the reciprocal axes of the conventional cell.", "The remaining notes are on the crystal's structure and ground state.", "The ground state's two gaps alone don't show whether spin–orbit coupling has inverted the bands.", "Without spin–orbit coupling, the gap in r²SCAN+rVV10 of a compound of Pb, Bi or Po can be far wider than the real one, as it is in PbTe and Bi₂Te₃.", "With spin–orbit coupling a gap in r²SCAN+rVV10 is usually too narrow, unless the bands are inverted, so it needn't be nearer the real one than the gap without."], "caution": "Some of these results are doubtful; see the notes after them.", "values": {"refractive_index_at_long_wavelengths": 3.21, "electronic_permittivity": 10.3, "refractive_index_at_589_nm": 2.79, "refractive_index_at_589_nm_by_polarisation": {"across c": 2.49, "along c": 3.41}, "birefringence_at_long_wavelengths": 0.66, "birefringence_at_589_nm": 0.924, "abbe_number": null, "onset_of_direct_absorption_at_1_per_μm_eV": 0.92, "onset_above_band_gap_eV": 0.22, "onset_of_direct_absorption_at_10_per_μm_eV": 1.03, "direct_absorption_at_589_nm_per_μm": 20, "efficiency_of_an_ideal_solar_cell_0.5_μm_thick_by_direct_absorption_percent": 20.0}, "structure": {"cell": {"a": 4.778, "c": 29.721}, "sites": [["Pb", "3a", 0, 0, 0], ["Ac", "6c", 0, 0, 0.3962], ["Br", "6c", 0, 0, 0.2139]], "relaxed_in": "r²SCAN+rVV10", "starting_structure": "a calculated one from the Alexandria database"}, "ground_state": {"method": "r²SCAN+rVV10", "program": "dft", "energy_above_hull_meV_per_atom": 50, "magnetic_order": "none"}, "notes_on_the_results": {"notes": ["Every transition is moved up by 0.20 eV, which makes the least direct gap 0.92 eV, as in HSE06. The band gap in HSE06 is 0.70 eV, and without phonons nothing is absorbed between the two.", "The transition across r²SCAN+rVV10's least direct gap, at the zone-boundary point k = (0, 0.5, 1), is allowed: its Kane energy 2|p|²/m is 1.29 eV, as a mean over polarisations (1.9 across c and 0.00 along c).", "Some polarisation reaches 1 per μm at 0.92 eV, and at 1.38 eV all of them do, a spread of 0.45 eV. By axis, it is first reached at 0.92 eV across c and 1.38 eV along c.", "Up to 8 eV, the mean ε₂, smoothed by 0.1 eV, has peaks of 9.6 at 1.2 eV, 5.6 at 3.2 eV, 9.3 at 4.9 eV and 4.1 at 7.4 eV.", "Light of 589 nm lies above the direct gap, so the index there is the real part of a complex one, which we haven't tested and which can change fast with the wavelength. The mean index doesn't rise from 656 nm to 486, where it is 2.72 and 2.47, so it has no Abbe number.", "Sunlight (AM1.5G) offers 60.8 mA/cm² above the band gap of 0.70 eV, of which a film 500 nm thick on a mirror, with no reflection at its front, absorbs 51.9 by direct transitions. With only the radiative loss of a perfect absorber with that gap, a film's efficiency would be 20.0%.", "Spin–orbit coupling, which is left out, narrows the least direct gap by 0.14 eV, and may move the onsets by as much. A solar cell's efficiency could be far from this one."]}, "run_times": {"this_property": ["HSE06 single point with band energies (5 atoms, 100 k-points, bands at 2 k-points): 42 s on 16 vCPUs (Intel Xeon).", "r²SCAN+rVV10 single point with independent-particle optics, 2 runs (5 atoms, 242 k-points): 42 s (1 k-point for the optics, 34 empty bands) and 30 min (58 empty bands, k·p interpolation between the k-points) on 4 vCPUs (Intel Xeon).", "Together these used 2.3 vCPU-hours."]}}